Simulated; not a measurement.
{"formula": "Cs2RbSnF6", "space_group": "R-3m", "property": "electric field gradients and quadrupole couplings", "method": {"name": "r²SCAN", "program": "dft", "known_error": "In our tests on 74 crystals, 83 quadrupole couplings of various elements lay typically 10% from the measured ones, and within 25% four times in five, though small ones can be far off."}, "notes": ["The gradients are for atoms at rest. Vzz is the tensor's principal value of largest size. A coupling is the size of eQVzz/h, for the isotope's tabulated quadrupole moment Q (Stone, IAEA, INDC(NDS)-0833, 2021). A site's number counts its element's sites in the structure's order.", "Spin–orbit coupling is left out, which can move the gradients at and beside Sn. In our tests it moved some heavy elements' by next to nothing, and Bi's in Bi₂Se₃ by over half.", "The remaining notes are on the crystal's structure and ground state.", "The gap of a halide in r²SCAN is typically 25 to 35% too narrow, by our tests."], "values": {"sites": {"Cs1": {"Vzz_1e21_V_per_m2": 0.9, "asymmetry": 0.0, "isotope": "133Cs", "quadrupole_coupling_size_MHz": 0.075, "highest_NQR_line_MHz": 0.016}, "Cs2": {"Vzz_1e21_V_per_m2": -5.66, "asymmetry": 0.0, "isotope": "133Cs", "quadrupole_coupling_size_MHz": 0.47, "highest_NQR_line_MHz": 0.101}, "Rb": {"Vzz_1e21_V_per_m2": -1.73, "asymmetry": 0.0, "Vzz_axis": "along c", "isotope": "87Rb", "quadrupole_coupling_size_MHz": 5.58, "highest_NQR_line_MHz": 2.79}, "Sn1": {"Vzz_1e21_V_per_m2": -0.6, "asymmetry": 0.0}, "Sn2": {"Vzz_1e21_V_per_m2": -0.72, "asymmetry": 0.0}, "F1": {"Vzz_1e21_V_per_m2": 10.3, "asymmetry": 0.04}, "F2": {"Vzz_1e21_V_per_m2": 2.37, "asymmetry": 0.39}}}, "structure": {"cell": {"a": 6.829, "c": 34.97}, "sites": [["Cs", "6c", 0, 0, 0.1414], ["Cs", "6c", 0, 0, 0.2656], ["Rb", "6c", 0, 0, 0.4028], ["Sn", "3a", 0, 0, 0], ["Sn", "3b", 0, 0, 0.5], ["F", "18h", 0.1356, 0.8644, 0.0328], ["F", "18h", 0.1627, 0.8373, 0.4595]], "relaxed_in": "r²SCAN", "starting_structure": "a calculated one from the Alexandria database"}, "ground_state": {"method": "r²SCAN", "program": "dft", "energy_above_hull_meV_per_atom": 69, "magnetic_order": "none"}, "run_times": {"this_property": ["r²SCAN single point with electric field gradients (20 atoms, 108 k-points): 37 s on 4 vCPUs (Intel Xeon)."]}}